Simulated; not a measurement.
{"formula": "ScWN3", "space_group": "R3c", "property": "Seebeck coefficient against doping and temperature", "of": {"carriers": "holes"}, "method": {"name": "Boltzmann equation at a constant relaxation time, on HSE06's bands with spin–orbit coupling, as our own script fitted them to its levels and r²SCAN's", "program": "The DFT code and BoltzTraP2 26.3.1", "known_error": "In our only tests with gaps over 1 eV in r²SCAN, on three oxides and TiCoSb, whose gaps reach 2.2 eV, it fell short of all 14 measured coefficients, typically by a third."}, "notes": ["BoltzTraP2 interpolated the bands from 350 k-points that symmetry leaves distinct, and misses further points near the edges by about 3 meV.", "Each mass is that of one parabolic band with as many holes and the same conductivity or Seebeck coefficient.", "The values without an axis are for grains of all orientations side by side.", "While one sign of carrier conducts, the coefficient depends on how the relaxation time changes with energy, and not on its length. The second set of values has scattering in proportion to the density of states, which in doped crystals missed measurements by more, nearly always falling short, and sometimes had the wrong sign.", "Doping only moves the Fermi level in the static crystal's bands, which is crude at 10²¹ per cm³. Phonon drag and polarons are left out, and whether the crystal can be so doped or so heated isn't calculated.", "The remaining notes are on the crystal's structure and ground state.", "The gap in r²SCAN is typically 20 to 30% too narrow, by our tests.", "With spin–orbit coupling a gap in r²SCAN is usually too narrow, so it needn't be nearer the real one than the gap without."], "caution": "Some of these results are doubtful; see the notes after them.", "structure": {"cell": {"a": 5.318, "c": 14.16}, "sites": [["Sc", "6a", 0, 0, 0], ["W", "6a", 0, 0, 0.2207], ["N", "18b", 0.0545, 0.3402, 0.2782]], "relaxed_in": "r²SCAN", "starting_structure": "a calculated one from the Alexandria database"}, "values": {"net_doping_per_cm3": [1e+18, 1e+19, 1e+20, 1e+21], "seebeck_coefficient_microvolt_per_K": {"300 K": [768, 569, 372, 183], "600 K": [837, 639, 441, 244], "900 K": [868, 670, 472, 273]}, "seebeck_coefficient_with_scattering_by_density_of_states_microvolt_per_K": {"300 K": [705, 507, 312, 136], "600 K": [799, 601, 403, 211], "900 K": [847, 649, 451, 255]}, "seebeck_coefficient_by_axis_microvolt_per_K": {"a": {"300 K": [767, 569, 372, 182], "600 K": [837, 639, 440, 244], "900 K": [869, 671, 472, 274]}, "c": {"300 K": [768, 570, 373, 184], "600 K": [837, 639, 441, 244], "900 K": [867, 669, 470, 272]}}, "conductivity_over_relaxation_time_1e18_per_ohm_m_s": {"300 K": [0.017, 0.17, 1.7, 16], "600 K": [0.013, 0.13, 1.3, 13], "900 K": [0.011, 0.11, 1.1, 10]}, "conductivity_over_relaxation_time_by_axis_1e18_per_ohm_m_s": {"a": {"300 K": [0.017, 0.17, 1.6, 16], "600 K": [0.013, 0.13, 1.3, 12], "900 K": [0.01, 0.1, 1.0, 10]}, "c": {"300 K": [0.019, 0.19, 1.9, 18], "600 K": [0.015, 0.15, 1.5, 14], "900 K": [0.012, 0.12, 1.2, 11]}}, "fermi_level_below_the_valence_band_top_eV": {"300 K": [-0.16, -0.11, -0.04, 0.03], "600 K": [-0.39, -0.27, -0.15, -0.03], "900 K": [-0.64, -0.46, -0.28, -0.09]}, "conductivity_mass_in_electron_masses": {"300 K": [1.6, 1.6, 1.6, 1.7], "600 K": [2.1, 2.1, 2.1, 2.2], "900 K": [2.6, 2.6, 2.6, 2.7]}, "seebeck_mass_in_electron_masses": {"300 K": [8.4, 8.4, 8.4, 8.2], "600 K": [7.2, 7.2, 7.1, 6.9], "900 K": [6.1, 6.1, 6.1, 5.9]}, "highest_power_factor_over_relaxation_time_1e10_W_per_m_K2_s": {"300 K": 54, "600 K": 77, "900 K": 78}, "doping_at_that_power_factor_per_cm3": {"300 K": 1e+21, "600 K": 1e+21, "900 K": 1e+21}, "seebeck_coefficient_at_that_power_factor_microvolt_per_K": {"300 K": 183, "600 K": 244, "900 K": 273}, "gap_of_these_bands_eV": 2.34}, "ground_state": {"method": "r²SCAN", "program": "dft", "energy_above_hull_meV_per_atom": 49, "magnetic_order": "none"}, "notes_on_the_results": {"notes": ["The bands are r²SCAN's, corrected by a fit to HSE06's own levels at 62 k-points. Near the edges the fit misses a point that is left out of it by about 9 meV, on average.", "The bands have a gap of 2.34 eV, against a gap of 1.71 eV in r²SCAN with spin–orbit coupling.", "Within 0.3 eV of their top, the valence bands have maxima at a point near k = (0.36, 0.36, 0) (6 valleys, in one spin–orbit branch), at a point near k = (0.37, 0, 0.37) (6 valleys), at a point near k = (0.24, 0.24, 0) (6 valleys, in one spin–orbit branch), at a point near k = (0.26, 0.37, 1) (6 valleys, in one spin–orbit branch, 0.04 eV lower) and further off at other points. Here k is in the reciprocal axes of the conventional cell. Valleys with a barrier of under 15 meV between them count as one. Where the coupling parts the spins, a valley that is named for a point may lie beside it.", "The highest power factor is sought among the dopings of 10¹⁷ to 10²¹ per cm³ that give the coefficient the carriers' own sign, and leave the Fermi level within 0.5 eV of the gap. At 300, 600 and 900 K it is still rising at one of those limits."]}, "run_times": {"this_property": ["r²SCAN+SOC single point with band energies, 5 runs (10 atoms, 108 k-points): from 12 s (bands at 44 k-points) to 22 s (bands at 109 k-points) on 16 vCPUs (AMD EPYC), summing to 84 s.", "r²SCAN+SOC single point with band energies (10 atoms, 108 k-points, bands at 10 k-points): 21 s on 4 vCPUs (AMD EPYC).", "Gaussian-process model of a hybrid's correction to the bands, 4 runs: 3 to 5 s each on 4 vCPUs (AMD EPYC), summing to 16 s.", "HSE06+SOC single point with band energies, 3 runs (10 atoms, 50 k-points, light settings): from 1.7 min (bands at 16 k-points) to 1.8 min (bands at 20 k-points) on 16 vCPUs (AMD EPYC), summing to 5.2 min.", "BoltzTraP2, band interpolation and Boltzmann transport (10 atoms, 16 bands, 350 irreducible k-points): 16 s on 4 vCPUs (AMD EPYC).", "BoltzTraP2, band interpolation and search for valleys (10 atoms, 16 bands, 350 irreducible k-points): 6 s on 4 vCPUs (AMD EPYC).", "Together these used 1.8 vCPU-hours."]}}